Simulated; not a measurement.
{"formula": "YCoRuGa2", "space_group": "I-4m2", "property": "Mössbauer parameters", "of": {"nucleus": "99Ru"}, "method": {"name": "r²SCAN", "program": "dft", "known_error": "In our tests its isomer shifts missed 11 measured ones by 0.06 mm/s on average, of a range of 1.9."}, "notes": ["The parameters are for atoms at rest. Velocities are for the γ ray of 89.4 keV. The coupling is eQVzz, for the excited level's tabulated quadrupole moment Q of +231 mb (Stone, IAEA, INDC(NDS)-0833, 2021).", "The hyperfine field rests on the calculated magnetic order, leaves out its orbital and dipolar parts, which can be as large, and isn't given as a value. In our tests on two oxides, with parallel spins, it was 0.9 and 2.9 times the measured one.", "The isomer shift is against Ru metal, from the density at the nucleus by a straight line that is fitted to the measured shifts of 11 sites. Four of those are complex ions, which we calculated in salts of our own choice. We haven't compared this nucleus's calculated couplings with measured ones.", "The gradients are those of the magnetic state, whose order, uneven filling of the orbitals or slight distortion can give a site a gradient or an asymmetry that the structure's symmetry forbids.", "The remaining notes are on the crystal's structure and ground state.", "r²SCAN puts the magnetic metals Cr, Fe and Co too low in energy beside many of their compounds, so one that has been made can seem unstable, most of all where that element is among its competing phases."], "caution": "The crystal's structure or ground state is in some doubt; see the notes after the results.", "values": {"sites": {"Ru": {"isomer_shift_mm_per_s": -0.31, "quadrupole_coupling_mm_per_s": 0.53, "Vzz_1e21_V_per_m2": 6.84, "asymmetry": 0, "Vzz_axis": "along c", "contact_hyperfine_field_T": null}}}, "structure": {"cell": {"a": 4.218, "c": 9.573}, "sites": [["Y", "2a", 0, 0, 0], ["Co", "2c", 0, 0.5, 0.25], ["Ru", "2d", 0, 0.5, 0.75], ["Ga", "4e", 0, 0, 0.3669]], "relaxed_in": "r²SCAN", "starting_structure": "a calculated one from the Alexandria database"}, "ground_state": {"method": "r²SCAN", "program": "dft", "energy_above_hull_meV_per_atom": 119, "magnetic_order": "ferrimagnetic"}, "notes_on_the_results": {"notes": ["At Ru the calculation gives a contact hyperfine field of −4.2 T, counted as positive along the crystal's net spin moment.", "By Löwdin's projections, Ru's d orbitals hold 7.55 electrons, and dxy + dx²−y² − (dxz + dyz)/2 − dz² is −0.11, with z along the axis of Vzz. These counts move charge from anions to cations, so they compare only between sites with like neighbours, and to about 0.03 electron. A positive imbalance makes Vzz more positive, but uneven p orbitals, which aren't counted, often outweigh it.", "The remaining notes are on the crystal's structure and ground state.", "DFT often gives a metal weak moments that the real one lacks, so this one's may not be real."]}, "run_times": {"this_property": ["r²SCAN single point with electric field gradients (5 atoms, 4,800 k-points, spin-polarised): 1.9 min on 16 vCPUs (AMD EPYC).", "r²SCAN single point with electric field gradients (5 atoms, 2,025 k-points, spin-polarised): 2.9 min on 4 vCPUs (AMD EPYC).", "r²SCAN single point (5 atoms, 1,152 k-points, spin-polarised): 1.8 min on 4 vCPUs (AMD EPYC).", "Together these used 48 vCPU-minutes."]}}